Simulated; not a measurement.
{"formula": "BiAsO4", "space_group": "I4_1/a", "property": "lattice thermal conductivity", "of": {"temperature_K": 300}, "method": {"name": "the phonons' Boltzmann equation with three-phonon, four-phonon and isotope scattering, and wave-like tunnelling between branches, on forces from r²SCAN", "program": "The DFT code, phono3py 4.13 and FourPhonon 1.3, with our own scripts for the force constants", "known_error": "In our test of r²SCAN near 300 K on 44 crystals that are bonded in three dimensions, it lay typically 13% above single crystals' measured values and 50% above polycrystals', and one in ten was off by a factor of 2."}, "notes": ["The crystal is taken as perfectly ordered, and any mixing of its elements on one kind of site, as in a solid solution, would usually lower the conductivity, and greatly if their masses differ widely.", "The conductivity is a mean over directions, for the perfect lattice as it is at 0 K, whether or not that survives to this temperature.", "The force constants were fitted to the forces in 118 randomly displaced supercells, with Born charges found by perturbation theory with r²SCAN.", "The strongest bonds set the cubic forces' share, which says little of a loosely held atom.", "The carriers' medians are weighted by the heat that each mode carries, and that of the free path needn't be the product of the other two. These medians follow whichever modes still carry the heat, so more scattering can raise them.", "Branches are counted from the lowest at each wavevector.", "The phonons' mesh has 810 wavevectors, and a listed mode's share of the heat is that of all its equivalent wavevectors together. The modes nearest Γ also stand for the longer waves that the mesh misses, so their shares, and those of the lowest frequencies, depend on the mesh.", "Tunnelling between branches is in the conductivity, and is left out of the shares of the heat and of the medians.", "The grains' walls are taken to scatter every phonon. The values by axis within one grain have the bulk crystal's tunnelling.", "Wavevectors q are in the reciprocal axes of the conventional cell.", "The vibrations are calculated without spin–orbit coupling, which can shift them with such heavy atoms.", "The remaining notes are on the crystal's structure and ground state.", "With spin–orbit coupling a gap in r²SCAN is usually too narrow, so it needn't be nearer the real one than the gap without."], "structure": {"origin_choice": 2, "cell": {"a": 5.096, "c": 11.702}, "sites": [["Bi", "4a", 0, 0.25, 0.125], ["As", "4b", 0, 0.25, 0.625], ["O", "16f", 0.14, 0.0044, 0.7023]], "relaxed_in": "r²SCAN", "starting_structure": "a calculated one from the Materials Project"}, "values": {"conductivity_W_per_m_K": 2.6, "conductivity_by_axis_W_per_m_K": {"a": 2.9, "b": 2.9, "c": 2.0}, "isotopically_pure_conductivity_W_per_m_K": 2.6, "conductivity_in_100_nm_grains_W_per_m_K": 2.1, "conductivity_by_axis_within_one_100_nm_grain_W_per_m_K": {"a": 2.4, "b": 2.4, "c": 1.7}, "frequency_below_which_heat_is_carried_in_100_nm_grains_cm-1": {"50%": 89, "90%": 374}, "percent_of_heat_by_the_lowest_three_branches_in_100_nm_grains": 45, "lattice_thermal_diffusivity_mm2_per_s": 1.0, "isochoric_heat_capacity_MJ_per_m3_K": 2.49, "heat_carriers": {"median_free_path_nm": 5.3, "median_speed_km_per_s": 2.0, "median_lifetime_ps": 3.8, "percent_of_heat_capacity_that_carries_half_the_heat": 2.3}, "frequency_below_which_heat_is_carried_cm-1": {"50%": 59, "90%": 354}, "percent_of_heat_by_frequency_cm-1": {"0 to 50": 45, "50 to 100": 17, "100 to 150": 10, "150 to 200": 6, "200 to 250": 5, "250 to 300": 4, "300 to 350": 4, "350 to 400": 4, "400 to 450": 3, "over 450": 3}, "percent_of_heat_by_branch": {"1": 17, "2": 18, "3": 20, "4": 3, "5": 4, "6": 4, "7 to 36": 34}, "modes_that_carry_the_most_heat": [{"branch": 3, "at": "q = (1/9, 0, 0)", "equivalent_wavevectors": 4, "frequency_cm-1": 39, "speed_km_per_s": 5.3, "lifetime_ps": 18, "percent_of_heat": 6.3}, {"branch": 2, "at": "q = (1/9, 0, 0)", "equivalent_wavevectors": 4, "frequency_cm-1": 21, "speed_km_per_s": 4.0, "lifetime_ps": 24, "percent_of_heat": 4.8}, {"branch": 1, "at": "q = (1/9, 1/9, 0)", "equivalent_wavevectors": 4, "frequency_cm-1": 21, "speed_km_per_s": 3.3, "lifetime_ps": 31, "percent_of_heat": 3.4}, {"branch": 3, "at": "q = (1/9, 0, 1/5)", "equivalent_wavevectors": 8, "frequency_cm-1": 46, "speed_km_per_s": 4.5, "lifetime_ps": 7.1, "percent_of_heat": 2.8}, {"branch": 3, "at": "q = (0, 0, 1/5)", "equivalent_wavevectors": 2, "frequency_cm-1": 28, "speed_km_per_s": 4.8, "lifetime_ps": 27, "percent_of_heat": 2.7}, {"branch": 1, "at": "q = (1/9, 0, 1/5)", "equivalent_wavevectors": 8, "frequency_cm-1": 21, "speed_km_per_s": 2.3, "lifetime_ps": 25, "percent_of_heat": 2.5}, {"branch": 3, "at": "q = (1/9, 1/9, 0)", "equivalent_wavevectors": 4, "frequency_cm-1": 56, "speed_km_per_s": 4.9, "lifetime_ps": 9.2, "percent_of_heat": 2.2}, {"branch": 2, "at": "q = (1/9, 0, 1/5)", "equivalent_wavevectors": 8, "frequency_cm-1": 26, "speed_km_per_s": 2.7, "lifetime_ps": 15, "percent_of_heat": 2.2}], "heat_capacity_weighted_anharmonic_linewidth_percent_of_frequency": 2.6, "cubic_forces_at_classical_thermal_displacements_percent_of_harmonic": 14, "four_phonon_percent_of_heat_carrying_phonons_scattering": 11, "tunnelling_percent_of_conductivity": 13}, "ground_state": {"method": "r²SCAN", "program": "dft", "energy_above_hull_meV_per_atom": 0, "magnetic_order": "none"}, "notes_on_the_results": {"notes": ["The conductivity would be 12% higher without four-phonon scattering, and unchanged in the relaxation-time approximation.", "Our own correction for the longest sound waves, which phono3py's mesh samples poorly, gives 11% of the conductivity.", "Tunnelling isn't calculated again for the mean values without four-phonon scattering, with one isotope of each element and in grains, but is held at 0.34 W/(m K).", "By the fitted force constants, the lowest optical mode at Γ is 79 cm⁻¹, moving the atoms mostly perpendicular to c, with 96% of its kinetic energy on Bi; and the lowest mode of the waves that double the cell, at the zone-boundary point q = (0, 0, 1), is 44 cm⁻¹, moving the atoms mostly perpendicular to c, with 91% of its kinetic energy on Bi.", "A separate calculation of its harmonic spectrum, by frozen waves, found no imaginary mode at its own wavevectors.", "The remaining notes are on the crystal's structure and ground state.", "Without spin–orbit coupling, a wide gap in r²SCAN of an oxide of Bi is typically within about 10% of the measured edge of absorption."]}, "run_times": {"this_property": ["Drawing of randomly displaced supercells: 2 s on 4 vCPUs (AMD EPYC).", "r²SCAN single point, 44 runs: from 9 s (36 atoms, 18 k-points) to 21 s (60 atoms, 2×2×2 k-mesh) on 16 vCPUs (AMD EPYC), summing to 9.2 min.", "r²SCAN single point, 78 runs: from 15 s (48 atoms, 4 k-points) to 35 s (48 atoms, 2×2×2 k-mesh) on 4 vCPUs (AMD EPYC), summing to 30 min.", "r²SCAN DFPT permittivity and Born charges with their ground state (12 atoms, 75 k-points, further k-points of its own for the field's response): 10 s on 16 vCPUs (AMD EPYC).", "phono3py and FourPhonon, phonon Boltzmann transport with three-phonon scattering and randomly sampled four-phonon processes, after a fit of force constants to given forces (12 atoms, 810 three-phonon q-points): 3.8 min on 16 vCPUs (AMD EPYC).", "Together these used 5.5 vCPU-hours."]}}